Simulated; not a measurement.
{"formula": "Cs3Na2ScF9", "space_group": "P-3m1", "property": "electric field gradients and quadrupole couplings", "method": {"name": "r²SCAN", "program": "dft", "known_error": "In our tests on 74 crystals, none a known magnet or with a U, 83 quadrupole couplings lay typically 10% from the measured ones, but small ones can be far off, and in four salts with nearly degenerate d orbitals Fe's Mössbauer splittings were mostly 1.6 to 3 times too large."}, "notes": ["The gradients are for atoms at rest. Vzz is the tensor's principal value of largest size. A coupling is the size of eQVzz/h, for the isotope's tabulated quadrupole moment Q (Stone, IAEA, INDC(NDS)-0833, 2021). A site's number counts its element's sites in the structure's order.", "The gradients are those of the magnetic state, whose order, uneven filling of the orbitals or slight distortion can give a site a gradient or an asymmetry that the structure's symmetry forbids. Where it makes a site's atoms differ, the largest is given. An NQR line leaves out the hyperfine field of that order, which would split it.", "The remaining notes are on the crystal's structure and ground state.", "r²SCAN can give a metal moments that are too large, or that the real one lacks, and can choose the wrong order."], "caution": "Some of these results are doubtful; see the notes after them.", "structure": {"cell": {"a": 6.205, "c": 7.838}, "sites": [["Cs", "1a", 0, 0, 0], ["Cs", "2d", "1/3", "2/3", 0.3245], ["Na", "2d", "1/3", "2/3", 0.8099], ["Sc", "1b", 0, 0, 0.5], ["F", "3e", 0.5, 0, 0], ["F", "6i", 0.1542, 0.8458, 0.6489]], "relaxed_in": "r²SCAN", "starting_structure": "a calculated one from the Alexandria database"}, "values": {"sites": {"Cs1": {"Vzz_1e21_V_per_m2": 2.15, "asymmetry": 0.0, "isotope": "133Cs", "quadrupole_coupling_size_MHz": 0.178, "highest_NQR_line_MHz": 0.038}, "Cs2": {"Vzz_1e21_V_per_m2": 0.04}, "Na": {"Vzz_1e21_V_per_m2": -0.14, "asymmetry": 0.0, "Vzz_axis": "along c", "isotope": "23Na", "quadrupole_coupling_size_MHz": 0.352, "highest_NQR_line_MHz": 0.176}, "Sc": {"Vzz_1e21_V_per_m2": 0.07, "asymmetry": 0.0, "isotope": "45Sc", "quadrupole_coupling_size_MHz": 0.354, "highest_NQR_line_MHz": 0.076}, "F1": {"Vzz_1e21_V_per_m2": 14.7, "asymmetry": 0.1}, "F2": {"Vzz_1e21_V_per_m2": 2.63, "asymmetry": 0.0}}}, "ground_state": {"method": "r²SCAN", "program": "dft", "energy_above_hull_meV_per_atom": 34, "magnetic_order": "ferromagnetic", "kind_of_order_is_decided_in_this_method": false}, "notes_on_the_results": {"notes": ["At Cs1, Cs2, Sc, F1 and F2, a coarser mesh of k-points may change the gradient by up to a quarter, or by 0.04 × 10²¹ V/m² where it is small.", "At Cs2 the asymmetry comes out as 0.00, and 133Cs's coupling and highest NQR line as 0.0031 and 0.0007 MHz. Only Vzz is given as a value, and it shows only that the gradient is near zero, since in a metal so small a one may be mostly the k-mesh's noise.", "The remaining notes are on the crystal's structure and ground state.", "The magnetic order is undecided, since the lowest states are too close to rank with confidence.", "The ground state's Fermi level lies about 0.1 eV below a gap of about 7.4 eV, with 1 hole between them for every 15 atoms. The crystal's carriers and moments are those of holes in its anions' p bands. A functional without exact exchange spreads such holes too far, and so can a hybrid on the same symmetric structure. A real crystal would probably trap them, on single anions or in bonds between two, and not be a magnetic metal."]}, "run_times": {"this_property": ["r²SCAN single point with electric field gradients, 2 runs (15 atoms, spin-polarised): 42 s (448 k-points) and 65 s (800 k-points) on 16 vCPUs (Intel Xeon)."]}}